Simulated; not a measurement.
{"formula": "Nb6W5Fe", "space_group": "Immm", "property": "electric field gradients and quadrupole couplings", "method": {"name": "r²SCAN", "program": "dft", "known_error": "In our tests on 74 crystals, none a known magnet or with a U, 83 quadrupole couplings lay typically 10% from the measured ones, but small ones can be far off, and in four salts with nearly degenerate d orbitals Fe's Mössbauer splittings were mostly 1.6 to 3 times too large."}, "notes": ["The gradients are for atoms at rest. Vzz is the tensor's principal value of largest size. A coupling is the size of eQVzz/h, for the isotope's tabulated quadrupole moment Q (Stone, IAEA, INDC(NDS)-0833, 2021). A site's number counts its element's sites in the structure's order.", "Spin–orbit coupling is left out, which can move the gradients at and beside W. In our tests it moved some heavy elements' by next to nothing, and Bi's in Bi₂Se₃ by over half.", "We haven't compared a gradient at W1, W2 and W3 with measurement, so the known error doesn't cover it.", "The gradients are those of the magnetic state, whose order, uneven filling of the orbitals or slight distortion can give a site a gradient or an asymmetry that the structure's symmetry forbids. Where it makes a site's atoms differ, the largest is given. An NQR line leaves out the hyperfine field of that order, which would split it.", "The remaining notes are on the crystal's structure and ground state.", "r²SCAN puts the magnetic metals Cr, Fe and Co too low in energy beside many of their compounds, so one that has been made can seem unstable, most of all where that element is among its competing phases.", "r²SCAN can give a metal moments that are too large, or that the real one lacks, and can choose the wrong order."], "caution": "Some of these results are doubtful; see the notes after them.", "values": {"sites": {"Nb1": {"Vzz_1e21_V_per_m2": 2.03, "asymmetry": 0.53, "Vzz_axis": "along a", "isotope": "93Nb", "quadrupole_coupling_size_MHz": 15.7, "highest_NQR_line_MHz": 2.55}, "Nb2": {"Vzz_1e21_V_per_m2": 0.97, "asymmetry": 0.91, "Vzz_axis": "along its bonds to Fe and W", "isotope": "93Nb", "quadrupole_coupling_size_MHz": 7.5, "highest_NQR_line_MHz": 1.16}, "W1": {"Vzz_1e21_V_per_m2": 14.7, "asymmetry": 0.3}, "W2": {"Vzz_1e21_V_per_m2": -1.28, "asymmetry": 0.59}, "W3": {"Vzz_1e21_V_per_m2": -7.2, "asymmetry": 0.45}, "Fe": {"Vzz_1e21_V_per_m2": 0.13, "asymmetry": 0.05}}}, "structure": {"cell": {"a": 4.539, "b": 6.419, "c": 13.612}, "sites": [["Nb", "4g", 0, 0.2519, 0], ["Nb", "8l", 0, 0.249, 0.3345], ["W", "2b", 0, 0.5, 0.5], ["W", "4i", 0, 0, 0.1664], ["W", "4j", 0.5, 0, 0.3341], ["Fe", "2c", 0.5, 0.5, 0]], "relaxed_in": "r²SCAN", "starting_structure": "a guess, made by putting other elements into a known structure and scaling its cell"}, "ground_state": {"method": "r²SCAN", "program": "dft", "energy_above_hull_meV_per_atom": 60, "magnetic_order": "antiferromagnetic"}, "notes_on_the_results": {"notes": ["At Nb1, a coarser mesh of k-points changes the gradient by 6%.", "At Nb2, a coarser mesh of k-points changes the gradient by 11%.", "By Löwdin's projections, Nb1's d orbitals hold 4.36 electrons, and dxy + dx²−y² − (dxz + dyz)/2 − dz² is +0.07, with z along the axis of Vzz; Nb2's d orbitals hold 4.37 electrons, and dxy + dx²−y² − (dxz + dyz)/2 − dz² is +0.06, with z along the axis of Vzz. These counts move charge from anions to cations, so they compare only between sites with like neighbours, and to about 0.03 electron. A positive imbalance makes Vzz more positive, but uneven p orbitals, which aren't counted, often outweigh it.", "At W1, W2, W3 and Fe, a coarser mesh of k-points may change the gradient by up to a quarter, or by 0.04 × 10²¹ V/m² where it is small.", "Where the asymmetry is near 1, Vzz's sign and axis say little."]}, "run_times": {"this_property": ["r²SCAN single point with electric field gradients, 2 runs (24 atoms, spin-polarised): 1.7 min (240 k-points) and 3.0 min (480 k-points) on 16 vCPUs (AMD EPYC).", "r²SCAN single point (24 atoms, 240 k-points, spin-polarised): 2.6 min on 16 vCPUs (AMD EPYC).", "Together these used 2.0 vCPU-hours."]}}